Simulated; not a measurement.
{"material": "amorphous Sc₀.₅Si₀.₅O₁.₀₇N₀.₄₆ on GaN", "family": "amorphous insulators on GaN and silicon carbide", "design": {"channel": "GaN", "host": "Si", "guest": "Sc", "share": 0.5, "nitrogen": 0.3}, "what": "one periodic stack of amorphous Sc₀.₅Si₀.₅O₁.₀₇N₀.₄₆ and GaN(0001), with two interfaces", "formula": "Ga120Sc24H18N144O57Si24", "method": "Quenched from the melt with the learned potential PET-MAD, and partly relaxed in r²SCAN with the channel's inner planes held. The barriers use this stack's line-up, HSE06 edges for the channel, and dielectric-dependent PBE0 edges for the vibrating glass. The channel is two mirrored halves, whose backs are capped with hydrogen and face each other across a gap.", "check_against_measurements": {"summary": "Barriers for holes were compared with 18 photoemission values from three groups, mostly of simple oxides on GaN. A change of insulator within one group's values was 0.63 eV off, against 1.03 eV for predicting no change, but among the metal oxides alone it was hardly better than predicting no change. Barriers for electrons failed the same check (1.6 eV off, no better than no change), and oxynitrides, the interface's own dipole and the other properties are unchecked.", "properties": {"barrier for holes": {"bar": "missed, with an error in a change of 0.63 eV, where 0.5 was allowed and predicting no change gives 1.03", "least_change_taken_as_resolved": "0.65 eV"}}, "failed": {"barrier for electrons": "an error in a change of 1.63 eV, against a bar of 0.50 and 1.60 for predicting no change"}}, "known_limit": "Against 12 measured cases on GaN and SiC, ten of this method's conduction edges were within about 0.8 eV, as often high as low. MgO's was about 3 eV too low, and that of an oxide of Al and Ti 1.5 eV too high. So a change in the barrier for electrons between insulators was no better than predicting none.", "caveats": ["By our own rule, a cell is partly crystallised if its cations' strongest Bragg peak is over half a perfect crystal's. Glassy ones have 0.15 to 0.4 of it, and some lie between.", "The hybrid's gaps of these glasses can miss those of real films by about 2 eV either way. Silica's is 9.9 eV against a measured 8.9 (Afanas'ev and Stesmans, 2000), and MgO's barriers on GaN are 2.3 eV for holes and 0.1 for electrons, against a measured 1.2 and 2.8 (Supardan and colleagues, 2019)."], "against_photoemission": "This very pair wasn't compared. In the check's SiO₂ on GaN, the barrier for holes is within 0.1 eV of the median of 2 series of measurements (whose values span 1.2 eV). Nitrogen moves the valence edge, and this design may miss by another amount.", "quench_ps": 13.8, "partly_crystallised": false, "strongest_bragg_peak_of_the_cations": 0.175, "barriers_ev": {"electrons": 2.615, "holes": -0.138}, "r2scan_gap_at_one_k_point_ev": 1.094, "largest_force_left_ev_angstrom": 0.088, "structure_from_learned_potential": {"lattice_angstrom": [[9.567, 5.524, 0.0], [-9.567, 5.524, 0.0], [0.0, 0.0, 46.3]], "sites_fractional": [["Ga", 0.9868, 0.4889, 0.6081], ["Ga", 0.1635, 0.8296, 0.6063], ["Ga", 0.9974, 0.0085, 0.6056], ["Ga", 0.1638, 0.3336, 0.6089], ["Ga", 0.3326, 0.6618, 0.6074], ["Ga", 0.3236, 0.1623, 0.6071], ["Ga", 0.4997, 0.4969, 0.6065], ["Ga", 0.6683, 0.8343, 0.6053], ["Ga", 0.497, 0.9997, 0.5982], ["Ga", 0.6594, 0.3309, 0.6036], ["Ga", 0.8339, 0.6689, 0.6047], ["Ga", 0.832, 0.1594, 0.6066], ["N", 0.1604, 0.6579, 0.595], ["N", 0.3293, 0.998, 0.5914], ["N", 0.1655, 0.1717, 0.5919], ["N", 0.3331, 0.4978, 0.5928], ["N", 0.4964, 0.8306, 0.5929], ["N", 0.4925, 0.3279, 0.5921], ["N", 0.6643, 0.6654, 0.5922], ["N", 0.8269, 0.9973, 0.5902], ["N", 0.6664, 0.1657, 0.5914], ["N", 0.8284, 0.4977, 0.5917], ["N", 0.0018, 0.8402, 0.5926], ["N", 0.9956, 0.3286, 0.5933], ["Ga", 0.1656, 0.6648, 0.551], ["Ga", 0.3311, 0.0003, 0.549], ["Ga", 0.1666, 0.1682, 0.5501], ["Ga", 0.3329, 0.4986, 0.5505], ["Ga", 0.4996, 0.831, 0.5493], ["Ga", 0.4983, 0.3326, 0.5498], ["Ga", 0.6662, 0.666, 0.5499], ["Ga", 0.8329, 0.0001, 0.549], ["Ga", 0.6689, 0.168, 0.5488], ["Ga", 0.8336, 0.5001, 0.5496], ["Ga", 0.0004, 0.8351, 0.5501], ["Ga", 0.0003, 0.3327, 0.5507], ["N", 0.0, 0.5, 0.5361], ["N", 0.1667, 0.8333, 0.5361], ["N", 0.0, 0.0, 0.5361], ["N", 0.1667, 0.3333, 0.5361], ["N", 0.3333, 0.6667, 0.5361], ["N", 0.3333, 0.1667, 0.5361], ["N", 0.5, 0.5, 0.5361], ["N", 0.6667, 0.8333, 0.5361], ["N", 0.5, 0.0, 0.5361], ["N", 0.6667, 0.3333, 0.5361], ["N", 0.8333, 0.6667, 0.5361], ["N", 0.8333, 0.1667, 0.5361], ["Ga", 0.0, 0.5, 0.4938], ["Ga", 0.1667, 0.8333, 0.4938], ["Ga", 0.0, 0.0, 0.4938], ["Ga", 0.1667, 0.3333, 0.4938], ["Ga", 0.3333, 0.6667, 0.4938], ["Ga", 0.3333, 0.1667, 0.4938], ["Ga", 0.5, 0.5, 0.4938], ["Ga", 0.6667, 0.8333, 0.4938], ["Ga", 0.5, 0.0, 0.4938], ["Ga", 0.6667, 0.3333, 0.4938], ["Ga", 0.8333, 0.6667, 0.4938], ["Ga", 0.8333, 0.1667, 0.4938], ["N", 0.1667, 0.6667, 0.48], ["N", 0.3333, 1.0, 0.48], ["N", 0.1667, 0.1667, 0.48], ["N", 0.3333, 0.5, 0.48], ["N", 0.5, 0.8333, 0.48], ["N", 0.5, 0.3333, 0.48], ["N", 0.6667, 0.6667, 0.48], ["N", 0.8333, 1.0, 0.48], ["N", 0.6667, 0.1667, 0.48], ["N", 0.8333, 0.5, 0.48], ["N", 0.0, 0.8333, 0.48], ["N", 1.0, 0.3333, 0.48], ["Ga", 0.1667, 0.6667, 0.4377], ["Ga", 0.3333, 1.0, 0.4377], ["Ga", 0.1667, 0.1667, 0.4377], ["Ga", 0.3333, 0.5, 0.4377], ["Ga", 0.5, 0.8333, 0.4377], ["Ga", 0.5, 0.3333, 0.4377], ["Ga", 0.6667, 0.6667, 0.4377], ["Ga", 0.8333, 1.0, 0.4377], ["Ga", 0.6667, 0.1667, 0.4377], ["Ga", 0.8333, 0.5, 0.4377], ["Ga", 0.0, 0.8333, 0.4377], ["Ga", 1.0, 0.3333, 0.4377], ["N", 0.0, 0.5, 0.4239], ["N", 0.1667, 0.8333, 0.4239], ["N", 0.0, 0.0, 0.4239], ["N", 0.1667, 0.3333, 0.4239], ["N", 0.3333, 0.6667, 0.4239], ["N", 0.3333, 0.1667, 0.4239], ["N", 0.5, 0.5, 0.4239], ["N", 0.6667, 0.8333, 0.4239], ["N", 0.5, 0.0, 0.4239], ["N", 0.6667, 0.3333, 0.4239], ["N", 0.8333, 0.6667, 0.4239], ["N", 0.8333, 0.1667, 0.4239], ["Ga", 0.0, 0.5, 0.3816], ["Ga", 0.1667, 0.8333, 0.3816], ["Ga", 0.0, 0.0, 0.3816], ["Ga", 0.1667, 0.3333, 0.3816], ["Ga", 0.3333, 0.6667, 0.3816], ["Ga", 0.3333, 0.1667, 0.3816], ["Ga", 0.5, 0.5, 0.3816], ["Ga", 0.6667, 0.8333, 0.3816], ["Ga", 0.5, 0.0, 0.3816], ["Ga", 0.6667, 0.3333, 0.3816], ["Ga", 0.8333, 0.6667, 0.3816], ["Ga", 0.8333, 0.1667, 0.3816], ["N", 0.1667, 0.6667, 0.3678], ["N", 0.3333, 1.0, 0.3678], ["N", 0.1667, 0.1667, 0.3678], ["N", 0.3333, 0.5, 0.3678], ["N", 0.5, 0.8333, 0.3678], ["N", 0.5, 0.3333, 0.3678], ["N", 0.6667, 0.6667, 0.3678], ["N", 0.8333, 1.0, 0.3678], ["N", 0.6667, 0.1667, 0.3678], ["N", 0.8333, 0.5, 0.3678], ["N", 0.0, 0.8333, 0.3678], ["N", 1.0, 0.3333, 0.3678], ["H", 0.3333, 1.0, 0.3458], ["H", 0.1667, 0.1667, 0.3458], ["H", 0.3333, 0.5, 0.3458], ["H", 0.5, 0.8333, 0.3458], ["H", 0.6667, 0.6667, 0.3458], ["H", 0.6667, 0.1667, 0.3458], ["H", 0.8333, 0.5, 0.3458], ["H", 0.0, 0.8333, 0.3458], ["H", 1.0, 0.3333, 0.3458], ["Ga", 0.9967, 0.4922, 0.9998], ["Ga", 0.1646, 0.8337, 0.0016], ["Ga", 0.9949, 0.9959, 0.9967], ["Ga", 0.1699, 0.3263, 0.998], ["Ga", 0.3316, 0.6625, 0.0013], ["Ga", 0.357, 0.1795, 0.9989], ["Ga", 0.5021, 0.5037, 0.0024], ["Ga", 0.669, 0.836, 0.0028], ["Ga", 0.5057, 0.9996, 0.0006], ["Ga", 0.6498, 0.3233, 0.0031], ["Ga", 0.8336, 0.6651, 0.9989], ["Ga", 0.84, 0.1685, 0.9993], ["N", 0.1632, 0.6631, 0.0133], ["N", 0.3371, 0.001, 0.0126], ["N", 0.1724, 0.1595, 0.0107], ["N", 0.3307, 0.4964, 0.0138], ["N", 0.4968, 0.8302, 0.0143], ["N", 0.4989, 0.3431, 0.0187], ["N", 0.6705, 0.6696, 0.0142], ["N", 0.8378, 0.0032, 0.0146], ["N", 0.6716, 0.1661, 0.0142], ["N", 0.8282, 0.4933, 0.0123], ["N", 0.9967, 0.8328, 0.0134], ["N", 0.0071, 0.3321, 0.0136], ["Ga", 0.166, 0.6658, 0.0561], ["Ga", 0.3341, 0.0009, 0.0558], ["Ga", 0.1674, 0.1653, 0.0546], ["Ga", 0.3325, 0.4986, 0.0562], ["Ga", 0.4994, 0.8331, 0.0566], ["Ga", 0.4993, 0.3341, 0.0588], ["Ga", 0.6675, 0.6667, 0.0565], ["Ga", 0.8352, 0.0013, 0.0563], ["Ga", 0.6681, 0.1664, 0.0564], ["Ga", 0.8328, 0.4995, 0.0557], ["Ga", 0.9989, 0.8339, 0.0558], ["Ga", 0.0012, 0.3329, 0.0558], ["N", 0.0, 0.5, 0.0699], ["N", 0.1667, 0.8333, 0.0699], ["N", 0.0, 0.0, 0.0699], ["N", 0.1667, 0.3333, 0.0699], ["N", 0.3333, 0.6667, 0.0699], ["N", 0.3333, 0.1667, 0.0699], ["N", 0.5, 0.5, 0.0699], ["N", 0.6667, 0.8333, 0.0699], ["N", 0.5, 0.0, 0.0699], ["N", 0.6667, 0.3333, 0.0699], ["N", 0.8333, 0.6667, 0.0699], ["N", 0.8333, 0.1667, 0.0699], ["Ga", 0.0, 0.5, 0.1122], ["Ga", 0.1667, 0.8333, 0.1122], ["Ga", 0.0, 0.0, 0.1122], ["Ga", 0.1667, 0.3333, 0.1122], ["Ga", 0.3333, 0.6667, 0.1122], ["Ga", 0.3333, 0.1667, 0.1122], ["Ga", 0.5, 0.5, 0.1122], ["Ga", 0.6667, 0.8333, 0.1122], ["Ga", 0.5, 0.0, 0.1122], ["Ga", 0.6667, 0.3333, 0.1122], ["Ga", 0.8333, 0.6667, 0.1122], ["Ga", 0.8333, 0.1667, 0.1122], ["N", 0.1667, 0.6667, 0.126], ["N", 0.3333, 1.0, 0.126], ["N", 0.1667, 0.1667, 0.126], ["N", 0.3333, 0.5, 0.126], ["N", 0.5, 0.8333, 0.126], ["N", 0.5, 0.3333, 0.126], ["N", 0.6667, 0.6667, 0.126], ["N", 0.8333, 1.0, 0.126], ["N", 0.6667, 0.1667, 0.126], ["N", 0.8333, 0.5, 0.126], ["N", 0.0, 0.8333, 0.126], ["N", 1.0, 0.3333, 0.126], ["Ga", 0.1667, 0.6667, 0.1683], ["Ga", 0.3333, 1.0, 0.1683], ["Ga", 0.1667, 0.1667, 0.1683], ["Ga", 0.3333, 0.5, 0.1683], ["Ga", 0.5, 0.8333, 0.1683], ["Ga", 0.5, 0.3333, 0.1683], ["Ga", 0.6667, 0.6667, 0.1683], ["Ga", 0.8333, 1.0, 0.1683], ["Ga", 0.6667, 0.1667, 0.1683], ["Ga", 0.8333, 0.5, 0.1683], ["Ga", 0.0, 0.8333, 0.1683], ["Ga", 1.0, 0.3333, 0.1683], ["N", 0.0, 0.5, 0.1821], ["N", 0.1667, 0.8333, 0.1821], ["N", 0.0, 0.0, 0.1821], ["N", 0.1667, 0.3333, 0.1821], ["N", 0.3333, 0.6667, 0.1821], ["N", 0.3333, 0.1667, 0.1821], ["N", 0.5, 0.5, 0.1821], ["N", 0.6667, 0.8333, 0.1821], ["N", 0.5, 0.0, 0.1821], ["N", 0.6667, 0.3333, 0.1821], ["N", 0.8333, 0.6667, 0.1821], ["N", 0.8333, 0.1667, 0.1821], ["Ga", 0.0, 0.5, 0.2244], ["Ga", 0.1667, 0.8333, 0.2244], ["Ga", 0.0, 0.0, 0.2244], ["Ga", 0.1667, 0.3333, 0.2244], ["Ga", 0.3333, 0.6667, 0.2244], ["Ga", 0.3333, 0.1667, 0.2244], ["Ga", 0.5, 0.5, 0.2244], ["Ga", 0.6667, 0.8333, 0.2244], ["Ga", 0.5, 0.0, 0.2244], ["Ga", 0.6667, 0.3333, 0.2244], ["Ga", 0.8333, 0.6667, 0.2244], ["Ga", 0.8333, 0.1667, 0.2244], ["N", 0.1667, 0.6667, 0.2382], ["N", 0.3333, 1.0, 0.2382], ["N", 0.1667, 0.1667, 0.2382], ["N", 0.3333, 0.5, 0.2382], ["N", 0.5, 0.8333, 0.2382], ["N", 0.5, 0.3333, 0.2382], ["N", 0.6667, 0.6667, 0.2382], ["N", 0.8333, 1.0, 0.2382], ["N", 0.6667, 0.1667, 0.2382], ["N", 0.8333, 0.5, 0.2382], ["N", 0.0, 0.8333, 0.2382], ["N", 1.0, 0.3333, 0.2382], ["H", 0.3333, 1.0, 0.2602], ["H", 0.1667, 0.1667, 0.2602], ["H", 0.3333, 0.5, 0.2602], ["H", 0.5, 0.8333, 0.2602], ["H", 0.6667, 0.6667, 0.2602], ["H", 0.6667, 0.1667, 0.2602], ["H", 0.8333, 0.5, 0.2602], ["H", 0.0, 0.8333, 0.2602], ["H", 1.0, 0.3333, 0.2602], ["N", 0.7187, 0.9676, 0.9136], ["Si", 0.7775, 0.2927, 0.6574], ["Sc", 0.3313, 0.4142, 0.7885], ["O", 0.3718, 0.6547, 0.647], ["Sc", 0.9628, 0.4825, 0.6968], ["Sc", 0.3497, 0.4926, 0.9396], ["O", 0.8869, 0.2183, 0.7351], ["N", 0.8975, 0.0454, 0.779], ["O", 0.263, 0.4156, 0.8946], ["Sc", 0.5242, 0.8499, 0.9306], ["Si", 0.0941, 0.6652, 0.8787], ["O", 0.6318, 0.1062, 0.8081], ["O", 0.1624, 0.9976, 0.9183], ["O", 0.9225, 0.4316, 0.6463], ["N", 0.8651, 0.1716, 0.9578], ["N", 0.9856, 0.3075, 0.8494], ["O", 0.4949, 0.2547, 0.7079], ["O", 0.774, 0.7289, 0.6891], ["O", 0.8239, 0.6472, 0.9584], ["Si", 0.9528, 0.5427, 0.8252], ["Sc", 0.9921, 0.8156, 0.9346], ["O", 0.7269, 0.2996, 0.9395], ["Si", 0.5202, 0.7422, 0.8323], ["Sc", 0.2016, 0.7761, 0.6996], ["O", 0.5346, 0.0195, 0.9597], ["O", 0.1341, 0.8188, 0.7383], ["N", 0.3004, 0.9837, 0.6925], ["Si", 0.9098, 0.3606, 0.8738], ["Si", 0.559, 0.1658, 0.9459], ["O", 0.7459, 0.2526, 0.8748], ["Si", 0.8405, 0.0594, 0.7453], ["N", 0.1324, 0.2679, 0.8086], ["O", 0.0746, 0.9666, 0.8007], ["N", 0.9494, 0.9745, 0.9545], ["Sc", 0.1885, 0.6914, 0.9397], ["N", 0.4572, 0.6047, 0.8551], ["Si", 0.7383, 0.2677, 0.7985], ["O", 0.008, 0.123, 0.8949], ["O", 0.67, 0.8725, 0.9641], ["O", 0.3298, 0.6491, 0.9605], ["Sc", 0.8396, 0.0099, 0.6687], ["O", 0.1749, 0.5699, 0.6884], ["Si", 0.2634, 0.5194, 0.6675], ["Si", 0.8733, 0.3322, 0.7548], ["Sc", 0.4695, 0.2621, 0.7618], ["N", 0.2428, 0.8173, 0.7874], ["O", 0.9618, 0.4806, 0.7399], ["Sc", 0.0148, 0.7949, 0.7752], ["O", 0.1303, 0.8037, 0.9624], ["O", 0.7061, 0.2908, 0.7638], ["N", 0.6622, 0.9511, 0.7516], ["O", 0.6013, 0.7294, 0.8018], ["O", 0.5466, 0.6203, 0.7494], ["O", 0.6564, 0.8883, 0.8436], ["N", 0.5179, 0.2566, 0.9694], ["Si", 0.6427, 0.635, 0.7781], ["Si", 0.5415, 0.9048, 0.7235], ["O", 0.2001, 0.3145, 0.9577], ["Sc", 0.3036, 0.9763, 0.893], ["O", 0.8723, 0.9939, 0.7162], ["N", 0.561, 0.7831, 0.7045], ["O", 0.6286, 0.465, 0.9043], ["Sc", 0.5658, 0.6774, 0.669], ["Sc", 0.6996, 0.9579, 0.7962], ["O", 0.2231, 0.6278, 0.8813], ["N", 0.3637, 0.8022, 0.7325], ["O", 0.5222, 0.4907, 0.6465], ["Sc", 0.4132, 0.9795, 0.817], ["Si", 0.2916, 0.8812, 0.7536], ["O", 0.8629, 0.6712, 0.6429], ["O", 0.6883, 0.8494, 0.6451], ["Sc", 0.6557, 0.4685, 0.9451], ["O", 0.3439, 0.8476, 0.9175], ["Sc", 0.9577, 0.8267, 0.8429], ["N", 0.8074, 0.7281, 0.7658], ["Sc", 0.4749, 0.3083, 0.6666], ["Sc", 0.1251, 0.2445, 0.8628], ["O", 0.4785, 0.1406, 0.9155], ["Sc", 0.1082, 0.1368, 0.9301], ["Si", 0.0359, 0.3515, 0.8141], ["O", 0.1971, 0.8503, 0.6453], ["O", 0.4499, 0.6568, 0.91], ["Si", 0.2577, 0.6747, 0.7981], ["N", 0.3978, 0.7781, 0.8208], ["O", 0.4048, 0.1721, 0.8046], ["O", 0.8343, 0.7999, 0.8797], ["O", 0.9931, 0.4648, 0.9592], ["N", 0.5351, 0.3676, 0.8486], ["N", 0.5652, 0.4692, 0.7921], ["N", 0.7767, 0.4166, 0.817], ["Sc", 0.386, 0.6174, 0.7294], ["O", 0.0451, 0.6782, 0.9116], ["O", 0.2528, 0.1799, 0.8525], ["Si", 0.3429, 0.5778, 0.882], ["O", 0.0376, 0.9158, 0.6719], ["O", 0.1707, 0.3871, 0.6474], ["O", 0.5114, 0.5114, 0.9616], ["O", 0.9586, 0.3628, 0.9082], ["O", 0.5618, 0.0443, 0.7065], ["O", 0.9776, 0.6938, 0.8149], ["Si", 0.0232, 0.0828, 0.8043], ["Si", 0.3975, 0.2042, 0.8391], ["N", 0.0992, 0.535, 0.8125], ["N", 0.4262, 0.083, 0.857], ["Si", 0.9158, 0.7479, 0.6731], ["O", 0.9523, 0.0223, 0.8377], ["O", 0.9759, 0.0781, 0.6401], ["N", 0.9, 0.2962, 0.79], ["O", 0.9838, 0.6702, 0.6914], ["O", 0.7399, 0.6243, 0.8376], ["O", 0.7846, 0.3128, 0.6914], ["Si", 0.6514, 0.4668, 0.8225], ["Sc", 0.732, 0.7841, 0.728], ["O", 0.7803, 0.1517, 0.6469], ["Si", 0.2119, 0.9875, 0.6634], ["Si", 0.89, 0.3202, 0.9405], ["Sc", 0.5853, 0.2669, 0.8812], ["O", 0.6395, 0.2951, 0.6443], ["O", 0.2994, 0.579, 0.7758], ["Si", 0.806, 0.9995, 0.9454], ["Si", 0.4395, 0.0877, 0.7131], ["Sc", 0.8137, 0.974, 0.8755], ["N", 0.9534, 0.5307, 0.8628], ["Sc", 0.6379, 0.6008, 0.874], ["N", 0.3022, 0.1474, 0.6475], ["N", 0.397, 0.0568, 0.7494], ["O", 0.3296, 0.3164, 0.7562], ["O", 0.1353, 0.8173, 0.8648], ["O", 0.3684, 0.5083, 0.6911]]}, "structure_after_r2scan": {"lattice_angstrom": [[9.567, 5.524, 0.0], [-9.567, 5.524, 0.0], [0.0, 0.0, 46.3]], "sites_fractional": [["Ga", 0.99, 0.4913, 0.6079], ["Ga", 0.1668, 0.8309, 0.6061], ["Ga", 0.9978, 0.0058, 0.6069], ["Ga", 0.1675, 0.3366, 0.6091], ["Ga", 0.3351, 0.6631, 0.6079], ["Ga", 0.3271, 0.1639, 0.6073], ["Ga", 0.5031, 0.4982, 0.6071], ["Ga", 0.669, 0.8353, 0.6054], ["Ga", 0.4967, 0.9999, 0.5993], ["Ga", 0.6618, 0.332, 0.604], ["Ga", 0.838, 0.6705, 0.6053], ["Ga", 0.8322, 0.1611, 0.6063], ["N", 0.163, 0.6587, 0.5946], ["N", 0.3311, 0.0, 0.5907], ["N", 0.1655, 0.1715, 0.5928], ["N", 0.3364, 0.4994, 0.5928], ["N", 0.4974, 0.8316, 0.5926], ["N", 0.4955, 0.3297, 0.592], ["N", 0.668, 0.667, 0.5925], ["N", 0.8296, 0.9994, 0.5906], ["N", 0.6666, 0.166, 0.5914], ["N", 0.8303, 0.4988, 0.5917], ["N", 0.0049, 0.8408, 0.5923], ["N", 0.9982, 0.3296, 0.5932], ["Ga", 0.1659, 0.6649, 0.5511], ["Ga", 0.3317, 0.0007, 0.549], ["Ga", 0.1663, 0.168, 0.5508], ["Ga", 0.3334, 0.4989, 0.5508], ["Ga", 0.4995, 0.8313, 0.5496], ["Ga", 0.4986, 0.3329, 0.5501], ["Ga", 0.6667, 0.6661, 0.5503], ["Ga", 0.8334, 0.0002, 0.5495], ["Ga", 0.6685, 0.1678, 0.5491], ["Ga", 0.8337, 0.5004, 0.5499], ["Ga", 0.0009, 0.8354, 0.5503], ["Ga", 0.0007, 0.3329, 0.5509], ["N", 0.0, 0.5, 0.5361], ["N", 0.1667, 0.8333, 0.5361], ["N", 0.0, 0.0, 0.5361], ["N", 0.1667, 0.3333, 0.5361], ["N", 0.3333, 0.6667, 0.5361], ["N", 0.3333, 0.1667, 0.5361], ["N", 0.5, 0.5, 0.5361], ["N", 0.6667, 0.8333, 0.5361], ["N", 0.5, 0.0, 0.5361], ["N", 0.6667, 0.3333, 0.5361], ["N", 0.8333, 0.6667, 0.5361], ["N", 0.8333, 0.1667, 0.5361], ["Ga", 0.0, 0.5, 0.4938], ["Ga", 0.1667, 0.8333, 0.4938], ["Ga", 0.0, 0.0, 0.4938], ["Ga", 0.1667, 0.3333, 0.4938], ["Ga", 0.3333, 0.6667, 0.4938], ["Ga", 0.3333, 0.1667, 0.4938], ["Ga", 0.5, 0.5, 0.4938], ["Ga", 0.6667, 0.8333, 0.4938], ["Ga", 0.5, 0.0, 0.4938], ["Ga", 0.6667, 0.3333, 0.4938], ["Ga", 0.8333, 0.6667, 0.4938], ["Ga", 0.8333, 0.1667, 0.4938], ["N", 0.1667, 0.6667, 0.48], ["N", 0.3333, 1.0, 0.48], ["N", 0.1667, 0.1667, 0.48], ["N", 0.3333, 0.5, 0.48], ["N", 0.5, 0.8333, 0.48], ["N", 0.5, 0.3333, 0.48], ["N", 0.6667, 0.6667, 0.48], ["N", 0.8333, 1.0, 0.48], ["N", 0.6667, 0.1667, 0.48], ["N", 0.8333, 0.5, 0.48], ["N", 0.0, 0.8333, 0.48], ["N", 1.0, 0.3333, 0.48], ["Ga", 0.1667, 0.6667, 0.4377], ["Ga", 0.3333, 1.0, 0.4377], ["Ga", 0.1667, 0.1667, 0.4377], ["Ga", 0.3333, 0.5, 0.4377], ["Ga", 0.5, 0.8333, 0.4377], ["Ga", 0.5, 0.3333, 0.4377], ["Ga", 0.6667, 0.6667, 0.4377], ["Ga", 0.8333, 1.0, 0.4377], ["Ga", 0.6667, 0.1667, 0.4377], ["Ga", 0.8333, 0.5, 0.4377], ["Ga", 0.0, 0.8333, 0.4377], ["Ga", 1.0, 0.3333, 0.4377], ["N", 0.0, 0.5, 0.4239], ["N", 0.1667, 0.8333, 0.4239], ["N", 0.0, 0.0, 0.4239], ["N", 0.1667, 0.3333, 0.4239], ["N", 0.3333, 0.6667, 0.4239], ["N", 0.3333, 0.1667, 0.4239], ["N", 0.5, 0.5, 0.4239], ["N", 0.6667, 0.8333, 0.4239], ["N", 0.5, 0.0, 0.4239], ["N", 0.6667, 0.3333, 0.4239], ["N", 0.8333, 0.6667, 0.4239], ["N", 0.8333, 0.1667, 0.4239], ["Ga", 0.0, 0.5, 0.3816], ["Ga", 0.1667, 0.8333, 0.3816], ["Ga", 0.0, 0.0, 0.3816], ["Ga", 0.1667, 0.3333, 0.3816], ["Ga", 0.3333, 0.6667, 0.3816], ["Ga", 0.3333, 0.1667, 0.3816], ["Ga", 0.5, 0.5, 0.3816], ["Ga", 0.6667, 0.8333, 0.3816], ["Ga", 0.5, 0.0, 0.3816], ["Ga", 0.6667, 0.3333, 0.3816], ["Ga", 0.8333, 0.6667, 0.3816], ["Ga", 0.8333, 0.1667, 0.3816], ["N", 0.1667, 0.6667, 0.3678], ["N", 0.3333, 1.0, 0.3678], ["N", 0.1667, 0.1667, 0.3678], ["N", 0.3333, 0.5, 0.3678], ["N", 0.5, 0.8333, 0.3678], ["N", 0.5, 0.3333, 0.3678], ["N", 0.6667, 0.6667, 0.3678], ["N", 0.8333, 1.0, 0.3678], ["N", 0.6667, 0.1667, 0.3678], ["N", 0.8333, 0.5, 0.3678], ["N", 0.0, 0.8333, 0.3678], ["N", 1.0, 0.3333, 0.3678], ["H", 0.3333, 1.0, 0.3458], ["H", 0.1667, 0.1667, 0.3458], ["H", 0.3333, 0.5, 0.3458], ["H", 0.5, 0.8333, 0.3458], ["H", 0.6667, 0.6667, 0.3458], ["H", 0.6667, 0.1667, 0.3458], ["H", 0.8333, 0.5, 0.3458], ["H", 0.0, 0.8333, 0.3458], ["H", 1.0, 0.3333, 0.3458], ["Ga", 0.997, 0.4936, 0.9995], ["Ga", 0.1649, 0.8355, 0.0009], ["Ga", 0.9952, 0.997, 0.996], ["Ga", 0.1708, 0.3281, 0.9976], ["Ga", 0.3318, 0.6641, 0.0009], ["Ga", 0.3588, 0.1815, 0.9986], ["Ga", 0.503, 0.5053, 0.0018], ["Ga", 0.6694, 0.8378, 0.0021], ["Ga", 0.5068, 0.0014, 0.0001], ["Ga", 0.6506, 0.3247, 0.0028], ["Ga", 0.8349, 0.6675, 0.9984], ["Ga", 0.8412, 0.1701, 0.999], ["N", 0.1635, 0.6647, 0.0132], ["N", 0.3384, 0.0026, 0.0124], ["N", 0.1732, 0.1612, 0.0105], ["N", 0.3319, 0.4983, 0.0136], ["N", 0.4977, 0.8321, 0.0141], ["N", 0.4999, 0.3449, 0.0186], ["N", 0.6713, 0.6716, 0.0139], ["N", 0.8383, 0.0044, 0.0144], ["N", 0.672, 0.1674, 0.0142], ["N", 0.8287, 0.4951, 0.0123], ["N", 0.9975, 0.8343, 0.0133], ["N", 0.0081, 0.3339, 0.0136], ["Ga", 0.1659, 0.666, 0.0558], ["Ga", 0.3342, 0.001, 0.0555], ["Ga", 0.1675, 0.1654, 0.0542], ["Ga", 0.3325, 0.4987, 0.0559], ["Ga", 0.4995, 0.8334, 0.0563], ["Ga", 0.4992, 0.3344, 0.0586], ["Ga", 0.6676, 0.667, 0.0561], ["Ga", 0.8352, 0.0015, 0.056], ["Ga", 0.6682, 0.1665, 0.0562], ["Ga", 0.8327, 0.4997, 0.0554], ["Ga", 0.9988, 0.8341, 0.0555], ["Ga", 0.0015, 0.3331, 0.0556], ["N", 0.0, 0.5, 0.0699], ["N", 0.1667, 0.8333, 0.0699], ["N", 0.0, 0.0, 0.0699], ["N", 0.1667, 0.3333, 0.0699], ["N", 0.3333, 0.6667, 0.0699], ["N", 0.3333, 0.1667, 0.0699], ["N", 0.5, 0.5, 0.0699], ["N", 0.6667, 0.8333, 0.0699], ["N", 0.5, 0.0, 0.0699], ["N", 0.6667, 0.3333, 0.0699], ["N", 0.8333, 0.6667, 0.0699], ["N", 0.8333, 0.1667, 0.0699], ["Ga", 0.0, 0.5, 0.1122], ["Ga", 0.1667, 0.8333, 0.1122], ["Ga", 0.0, 0.0, 0.1122], ["Ga", 0.1667, 0.3333, 0.1122], ["Ga", 0.3333, 0.6667, 0.1122], ["Ga", 0.3333, 0.1667, 0.1122], ["Ga", 0.5, 0.5, 0.1122], ["Ga", 0.6667, 0.8333, 0.1122], ["Ga", 0.5, 0.0, 0.1122], ["Ga", 0.6667, 0.3333, 0.1122], ["Ga", 0.8333, 0.6667, 0.1122], ["Ga", 0.8333, 0.1667, 0.1122], ["N", 0.1667, 0.6667, 0.126], ["N", 0.3333, 1.0, 0.126], ["N", 0.1667, 0.1667, 0.126], ["N", 0.3333, 0.5, 0.126], ["N", 0.5, 0.8333, 0.126], ["N", 0.5, 0.3333, 0.126], ["N", 0.6667, 0.6667, 0.126], ["N", 0.8333, 1.0, 0.126], ["N", 0.6667, 0.1667, 0.126], ["N", 0.8333, 0.5, 0.126], ["N", 0.0, 0.8333, 0.126], ["N", 1.0, 0.3333, 0.126], ["Ga", 0.1667, 0.6667, 0.1683], ["Ga", 0.3333, 1.0, 0.1683], ["Ga", 0.1667, 0.1667, 0.1683], ["Ga", 0.3333, 0.5, 0.1683], ["Ga", 0.5, 0.8333, 0.1683], ["Ga", 0.5, 0.3333, 0.1683], ["Ga", 0.6667, 0.6667, 0.1683], ["Ga", 0.8333, 1.0, 0.1683], ["Ga", 0.6667, 0.1667, 0.1683], ["Ga", 0.8333, 0.5, 0.1683], ["Ga", 0.0, 0.8333, 0.1683], ["Ga", 1.0, 0.3333, 0.1683], ["N", 0.0, 0.5, 0.1821], ["N", 0.1667, 0.8333, 0.1821], ["N", 0.0, 0.0, 0.1821], ["N", 0.1667, 0.3333, 0.1821], ["N", 0.3333, 0.6667, 0.1821], ["N", 0.3333, 0.1667, 0.1821], ["N", 0.5, 0.5, 0.1821], ["N", 0.6667, 0.8333, 0.1821], ["N", 0.5, 0.0, 0.1821], ["N", 0.6667, 0.3333, 0.1821], ["N", 0.8333, 0.6667, 0.1821], ["N", 0.8333, 0.1667, 0.1821], ["Ga", 0.0, 0.5, 0.2244], ["Ga", 0.1667, 0.8333, 0.2244], ["Ga", 0.0, 0.0, 0.2244], ["Ga", 0.1667, 0.3333, 0.2244], ["Ga", 0.3333, 0.6667, 0.2244], ["Ga", 0.3333, 0.1667, 0.2244], ["Ga", 0.5, 0.5, 0.2244], ["Ga", 0.6667, 0.8333, 0.2244], ["Ga", 0.5, 0.0, 0.2244], ["Ga", 0.6667, 0.3333, 0.2244], ["Ga", 0.8333, 0.6667, 0.2244], ["Ga", 0.8333, 0.1667, 0.2244], ["N", 0.1667, 0.6667, 0.2382], ["N", 0.3333, 1.0, 0.2382], ["N", 0.1667, 0.1667, 0.2382], ["N", 0.3333, 0.5, 0.2382], ["N", 0.5, 0.8333, 0.2382], ["N", 0.5, 0.3333, 0.2382], ["N", 0.6667, 0.6667, 0.2382], ["N", 0.8333, 1.0, 0.2382], ["N", 0.6667, 0.1667, 0.2382], ["N", 0.8333, 0.5, 0.2382], ["N", 0.0, 0.8333, 0.2382], ["N", 1.0, 0.3333, 0.2382], ["H", 0.3333, 1.0, 0.2602], ["H", 0.1667, 0.1667, 0.2602], ["H", 0.3333, 0.5, 0.2602], ["H", 0.5, 0.8333, 0.2602], ["H", 0.6667, 0.6667, 0.2602], ["H", 0.6667, 0.1667, 0.2602], ["H", 0.8333, 0.5, 0.2602], ["H", 0.0, 0.8333, 0.2602], ["H", 1.0, 0.3333, 0.2602], ["N", 0.7257, 0.9711, 0.9131], ["Si", 0.788, 0.2981, 0.6574], ["Sc", 0.3485, 0.4184, 0.7893], ["O", 0.3763, 0.6531, 0.647], ["Sc", 0.9723, 0.4816, 0.6991], ["Sc", 0.3537, 0.498, 0.9394], ["O", 0.9034, 0.2259, 0.735], ["N", 0.9262, 0.0521, 0.777], ["O", 0.2755, 0.4221, 0.8948], ["Sc", 0.5295, 0.8583, 0.9296], ["Si", 0.103, 0.6685, 0.8785], ["O", 0.6458, 0.1035, 0.8084], ["O", 0.163, 0.9991, 0.918], ["O", 0.9319, 0.4346, 0.6458], ["N", 0.8669, 0.1741, 0.9577], ["N", 0.0006, 0.3104, 0.8501], ["O", 0.5109, 0.2565, 0.7086], ["O", 0.7962, 0.7474, 0.6876], ["O", 0.8271, 0.6518, 0.9582], ["Si", 0.9643, 0.5434, 0.825], ["Sc", 0.9939, 0.8191, 0.933], ["O", 0.7283, 0.3011, 0.9388], ["Si", 0.5335, 0.7466, 0.8321], ["Sc", 0.2149, 0.7789, 0.7004], ["O", 0.5352, 0.0234, 0.9594], ["O", 0.1524, 0.8264, 0.738], ["N", 0.3332, 0.985, 0.6912], ["Si", 0.9216, 0.3631, 0.8739], ["Si", 0.5598, 0.1699, 0.9454], ["O", 0.7574, 0.2555, 0.8744], ["Si", 0.8614, 0.0671, 0.7448], ["N", 0.1493, 0.2703, 0.8103], ["O", 0.0927, 0.9686, 0.8024], ["N", 0.9515, 0.977, 0.9542], ["Sc", 0.1953, 0.7009, 0.939], ["N", 0.4691, 0.6091, 0.8553], ["Si", 0.7506, 0.2659, 0.7995], ["O", 0.0194, 0.1287, 0.8938], ["O", 0.6713, 0.8764, 0.9636], ["O", 0.3305, 0.652, 0.9604], ["Sc", 0.8259, 0.9997, 0.6703], ["O", 0.1818, 0.5691, 0.6887], ["Si", 0.2709, 0.5196, 0.6681], ["Si", 0.8856, 0.3332, 0.7561], ["Sc", 0.4841, 0.2643, 0.7624], ["N", 0.2538, 0.8167, 0.7872], ["O", 0.9722, 0.4842, 0.7419], ["Sc", 0.0332, 0.7996, 0.7754], ["O", 0.1327, 0.8091, 0.9619], ["O", 0.7181, 0.2891, 0.7647], ["N", 0.685, 0.9541, 0.7527], ["O", 0.6209, 0.735, 0.8024], ["O", 0.5667, 0.6265, 0.7496], ["O", 0.6664, 0.8919, 0.8443], ["N", 0.5199, 0.26, 0.9692], ["Si", 0.6606, 0.6393, 0.7786], ["Si", 0.5616, 0.9085, 0.7252], ["O", 0.2036, 0.3192, 0.9577], ["Sc", 0.3074, 0.9843, 0.8914], ["O", 0.8866, 0.0012, 0.7151], ["N", 0.5809, 0.7896, 0.7049], ["O", 0.6387, 0.4704, 0.9041], ["Sc", 0.574, 0.6777, 0.6697], ["Sc", 0.7319, 0.9656, 0.7975], ["O", 0.2331, 0.6325, 0.8815], ["N", 0.3818, 0.8058, 0.733], ["O", 0.5321, 0.4914, 0.6465], ["Sc", 0.4285, 0.9798, 0.8167], ["Si", 0.3084, 0.8838, 0.754], ["O", 0.8867, 0.6811, 0.6425], ["O", 0.6777, 0.8462, 0.6448], ["Sc", 0.6607, 0.4723, 0.9448], ["O", 0.348, 0.8549, 0.9167], ["Sc", 0.9665, 0.827, 0.842], ["N", 0.8253, 0.7323, 0.7661], ["Sc", 0.4857, 0.3101, 0.6679], ["Sc", 0.1463, 0.2556, 0.8633], ["O", 0.4805, 0.1465, 0.9151], ["Sc", 0.1118, 0.14, 0.9298], ["Si", 0.0497, 0.3525, 0.8148], ["O", 0.2261, 0.8573, 0.6435], ["O", 0.4572, 0.6637, 0.9103], ["Si", 0.2694, 0.6749, 0.7982], ["N", 0.4094, 0.778, 0.8204], ["O", 0.4143, 0.1742, 0.8047], ["O", 0.8469, 0.8053, 0.8802], ["O", 0.9917, 0.4665, 0.9594], ["N", 0.5428, 0.3674, 0.8484], ["N", 0.5805, 0.473, 0.7923], ["N", 0.7881, 0.4162, 0.8174], ["Sc", 0.4022, 0.6204, 0.7308], ["O", 0.0498, 0.6812, 0.9112], ["O", 0.2616, 0.1702, 0.8547], ["Si", 0.3545, 0.585, 0.882], ["O", 0.0712, 0.9139, 0.6736], ["O", 0.179, 0.3857, 0.6479], ["O", 0.5137, 0.5132, 0.9613], ["O", 0.9657, 0.3653, 0.9087], ["O", 0.5885, 0.0514, 0.7086], ["O", 0.9889, 0.6942, 0.8146], ["Si", 0.0415, 0.0859, 0.804], ["Si", 0.4069, 0.202, 0.8394], ["N", 0.1104, 0.5347, 0.812], ["N", 0.4415, 0.0835, 0.8566], ["Si", 0.9362, 0.7546, 0.6733], ["O", 0.9472, 0.0156, 0.8348], ["O", 0.9665, 0.0448, 0.6432], ["N", 0.9117, 0.2924, 0.7908], ["O", 0.9921, 0.6667, 0.692], ["O", 0.7528, 0.6249, 0.8381], ["O", 0.7938, 0.3171, 0.6912], ["Si", 0.6631, 0.4667, 0.8229], ["Sc", 0.7526, 0.7909, 0.7288], ["O", 0.7883, 0.1557, 0.6465], ["Si", 0.2393, 0.9896, 0.6633], ["Si", 0.8922, 0.3226, 0.9404], ["Sc", 0.5977, 0.2719, 0.8812], ["O", 0.6494, 0.3003, 0.6444], ["O", 0.3139, 0.581, 0.7758], ["Si", 0.809, 0.0024, 0.9452], ["Si", 0.4625, 0.0906, 0.7139], ["Sc", 0.8257, 0.9805, 0.8751], ["N", 0.9652, 0.5324, 0.8626], ["Sc", 0.6515, 0.6082, 0.874], ["N", 0.3202, 0.1503, 0.6475], ["N", 0.4134, 0.0588, 0.7497], ["O", 0.3471, 0.3236, 0.7566], ["O", 0.1432, 0.8199, 0.8645], ["O", 0.3793, 0.5126, 0.6914]]}, "definitions": "The barrier for holes is the channel's valence edge less the insulator's, and that for electrons is the insulator's conduction edge less the channel's. By our own rule, the glass's valence edge passes over one filled level for every 20 anions, which in oxides usually puts it 0.2 to 0.7 eV under the highest, and with nitrogen can put it further. Its conduction edge passes over up to as many empty levels that are spread over fewer than ten atoms.", "run_times": ["r²SCAN and HSE06 on the channel's crystal (4 atoms): 11 s on 16 vCPUs (Intel Xeon).", "melt, quench and vibrations of the glass with PET-MAD, 6 runs (116 atoms): 2,148 to 4,333 s each on 4 vCPUs (AMD EPYC).", "r²SCAN relaxation of the glass in the DFT code, 6 runs (116 atoms): 137 to 401 s each on 16 vCPUs (AMD EPYC, Intel Xeon).", "levels of the glass in the DFT code, once with HSE06 and twice with dielectric-dependent PBE0, 6 runs (116 atoms): 233 to 393 s each on 16 vCPUs (AMD EPYC, Intel Xeon).", "melt and quench of the insulator on the channel with PET-MAD, 10 runs (297 atoms): 944 to 4,767 s each on 16 vCPUs (AMD EPYC, Intel Xeon).", "r²SCAN relaxation of the stack in the DFT code, 10 runs (387 atoms): 344 to 1,534 s each on 16 vCPUs (AMD EPYC, Intel Xeon)."]}